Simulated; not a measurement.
{"property": "adsorption energy", "adsorbate": "MeOH", "adsorbate_name": "methanol", "adsorbate_formula": "CH4O", "surface": "graphite(0001)", "series": ["Adsorption of water and the alcohols, ROH, on graphite(0001), changing the group R", "Adsorption of MeOH on layered materials, changing the material"], "definition": "The energy of the slab with one adsorbate, less those of the relaxed clean slab and the free adsorbate, so that a negative one means binding. It has no zero-point, thermal or spin–orbit term.", "method": "Plane-wave PAW DFT, with a dipole correction and Gaussian smearing of 0.2 eV, extrapolated to none. r²SCAN+rVV10 relaxed the slabs at a cutoff of 570 eV with a shifted 3×3 mesh. rev-vdW-DF2 and RPBE-D3 are self-consistent single points on those structures, at 510 eV. D3 is the dftd3 library's, with zero damping for RPBE. The free adsorbate is in a box, at Γ with 0.01 eV of smearing. The DFT code's cutoffs are the middle of a smooth edge, and its single points have its search for lower electronic states. The slab's runs have no spin.", "slab": "The slab was cut from the bulk crystal, with 3 sheets. The lowest 2 are held. Its cell has 150 C, and one adsorbate on one side, which is 0.77 per nm².", "search": "The learned potential PET-MAD with D3 and another learned potential proposed poses from 208 starts and 48 further moves. DFT took a few steps in 10 trials, and went on to relax 4. The search was for the whole molecule, and didn't look for its reactions, whose products may lie much lower. Starts were put in contact, so a barrier may lie between the gas and a structure here.", "known_errors": "Against 9 measured energies of hydrocarbons, N₂ and CO on graphite or graphene, r²SCAN+rVV10 passed our check. It missed them by 0.01 eV on average (3% of their mean), and changes between like cases by 0.02 eV (7%). The other methods' errors in the energies were 6% in rev-vdW-DF2 and 6% in RPBE-D3. In 76 adsorptions of molecules on silicon and, less often, its oxide and nitride, mostly weak ones, the mean differences from our values corrected to CCSD(T) were 8% (0.05 eV) for r²SCAN+rVV10, 10% for rev-vdW-DF2, 12% for ωB97M-V, 15% for RPBE-D3 and 17% for HSE06-D3. In 70 random cases, two searches that were at least as thorough as this one differed by over 0.05 eV in five (by up to 1.2 eV, or about 50%), and in a sixth only one of them found a minimum with the molecule whole. So a lower structure is missed in a few per cent or more. In 25 cases, 1.3 to 2 times the area moved the energy by 0.02 eV on average (1%), and 0.19 at most. In 27 cases on nine crystalline faces, a slab half as thick again moved it by 0.01 eV on average (1%) and 0.08 at most, but on rutile TiO₂(110) the thickness moved it by up to 0.3 eV (12%).", "adsorption_energy_eV": {"r²SCAN+rVV10": -0.24, "rev-vdW-DF2": -0.21, "RPBE-D3": -0.24}, "agreement": "The 3 functionals agree on the sign. They span 0.03 eV, or 12% of r²SCAN+rVV10's value.", "in_r²SCAN+rVV10": {"geometry": {"about": "A bond here is a distance within 0.4 Å of the sum of two covalent radii, or 0.3 Å with H.", "binding": "No atom of it is within bonding distance of the surface, and it has no ordinary hydrogen bond.", "pair_that_comes_nearest_to_a_bond_ang": {"adsorbate H to surface C": 2.58}, "height_of_its_lowest_O_over_the_outermost_C_ang": 3.22, "its_most_changed_bonds_free_and_adsorbed_ang": {"C–O": [[1.42, 1.418]], "C–H": [[1.095, 1.097], [1.095, 1.097], [1.088, 1.089]], "O–H": [[0.96, 0.961]]}, "largest_move_in_the_slab_but_for_H_ang": {"C": 0.11}, "shortest_distance_to_its_periodic_images_ang": 9.97}, "parts_of_the_energy_eV": {"straining_the_slab": 0.0, "straining_the_adsorbate": 0.0, "joining_the_two_in_those_shapes": -0.24}, "rVV10's_term_within_the_whole_eV": -0.15, "bader_charges_e": {"net_on_the_adsorbate's_atoms": -0.01}, "dipole_of_the_free_adsorbate_debye": 1.6, "work_function_clean_and_covered_eV": [4.29, 4.65], "vibrations": {"about": "Harmonic and unscaled. The slab is fixed. Modes against the surface are rough, and those under 100 cm⁻¹ aren't listed.", "free_per_cm": [3829, 3113, 3035, 2982, 1507, 1494, 1472, 1373, 1172, 1082, 1041, 301], "adsorbed_per_cm": [3803, 3108, 3018, 2966, 1499, 1488, 1467, 1366, 1169, 1078, 1040, 293, 134], "change_of_zero_point_energy_on_adsorption_eV": 0.02}, "structure": {"about": "In Å, from the slab's nearest atom, with z along the outward normal.", "cell_ang": [[12.274, 0.0, 0.0], [-6.137, 10.629, 0.0], [0.0, 0.0, 24.0]], "adsorbate": ["C -1.42 -0.90 3.34", "O -1.14 0.49 3.24", "H -2.31 -1.18 2.76", "H -0.57 -1.51 3.00", "H -1.60 -1.11 4.39", "H -0.89 0.68 2.33"], "nearest_atoms_of_the_slab": ["C 0.00 0.00 0.00", "C 0.00 1.42 0.00", "C -1.23 -0.71 -0.01", "C -1.23 2.13 0.00", "C -2.46 0.00 0.00", "C -2.46 1.42 0.00", "C -1.23 -2.13 0.00", "C -3.68 -0.71 0.01", "C -2.46 -2.83 0.01", "C -3.68 -2.12 0.01", "C 0.00 -2.83 0.01", "C 1.23 -0.71 0.01", "C 1.23 2.13 0.01", "C 1.23 -2.13 0.01", "C -1.23 3.54 0.01"]}}, "orbital_levels_from_the_vacuum_eV": {"about": "An empty level within 1.2 eV of the vacuum is left out.", "r²SCAN+rVV10": {"free_adsorbate": {"highest_filled": -6.6}}}, "runs_below": "They are those on the slab with its adsorbate, and any that ran out of memory. The references' had like inputs, and are left out with their warnings. The first steps were stopped after six on purpose, which the DFT code can call a failure.", "run_times": ["relaxations with a learned potential, and not DFT (156 atoms): 23 s on one shared H100.", "search for poses with the learned potential PET-MAD-S 1.6.0 and D3 (156 atoms): 1,665 s on 16 vCPUs (Intel Xeon).", "r²SCAN+rVV10 first steps from several poses in the DFT code, 3 runs (156 atoms): 1,428 to 2,641 s each on 8 vCPUs (Intel Xeon).", "r²SCAN+rVV10 relaxation, 4 runs (156 atoms): 153 to 1,317 s each on 8 vCPUs (AMD EPYC, Intel Xeon).", "r²SCAN+rVV10 forces at displaced structures, for vibrations, in the DFT code (156 atoms): 3,581 s on 8 vCPUs (Intel Xeon).", "r²SCAN+rVV10 single point, 3 runs (156 atoms): 105 to 360 s each on 8 vCPUs (AMD EPYC, Intel Xeon).", "rev-vdW-DF2 and RPBE single points (156 atoms): 308 s on 8 vCPUs (Intel Xeon)."]}